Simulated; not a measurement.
{"formula": "CuIn", "space_group": "P6/mmm", "property": "surface energy and work function", "of": {"face": "(1 0 -1 1)", "termination": "half a plane of Cu, with In at 1.07 Å beneath it as cut"}, "method": {"name": "r²SCAN on a slab", "program": "dft", "known_error": "In our r²SCAN tests, work functions were 0.2 eV too low on average and up to 0.7 (37 faces of 16 crystals), and five elements' mean surface energies within 21% of measurement; compounds' are untested."}, "notes": ["The surface stress is rough: in our test on one face of a metal, it went from 0.8 to 1.9 N/m with the mesh and the thickness.", "The cut leaves half of one plane on each side, and a face that ends in a whole plane can have very different values.", "The cut breaks 23.4 Cu–In (2.66 to 2.72 Å), 5.8 Cu–Cu (2.66 Å) and 2.9 In–In (3.07 Å) bonds per nm², for the two new faces together.", "The slab is bare and stoichiometric. A learned potential (PET-OMat) chose its cut and starting positions, from which r²SCAN relaxed it. A reconstruction may have been missed, and no other thickness was tried."], "caution": "The crystal's structure or ground state is in some doubt; see the notes after the results.", "structure": {"cell": {"a": 5.317, "c": 4.5}, "sites": [["Cu", "3f", 0.5, 0, 0], ["In", "1a", 0, 0, 0], ["In", "2d", "1/3", "2/3", 0.5]], "relaxed_in": "r²SCAN", "starting_structure": "a calculated one from the Alexandria database", "slab": {"atoms": 60, "thickness_A": 16.1, "surface_cell": {"a": 5.32, "b": 12.88, "gamma": 90.0}}}, "values": {"surface_energy_J_per_m2": 0.96, "work_function_eV": 4.2, "tensile_surface_stress_averaged_over_directions_N_per_m": 1.0, "outer_atoms_move_out_from_slab_middle_A": {"Cu": -0.43}}, "ground_state": {"method": "r²SCAN", "program": "dft", "energy_above_hull_meV_per_atom": 0, "magnetic_order": "none"}, "notes_on_the_results": {"notes": ["Another cut of this face gives 0.96 J/m², as the mean of its two sides.", "The remaining notes are on the crystal's structure and ground state.", "Learned potentials relaxed some other structures of this formula and put them higher, and DFT didn't calculate them, so one may still be lower."]}, "run_times": {"this_property": ["The learned potential PET-OMat, first guess at the structure, which DFT may not use (6 atoms): 9 s on 4 vCPUs (AMD EPYC).", "The learned potential PET-OMat, screening and relaxations of candidate slabs, 3 runs (at most 112 atoms): from 48 s (1 face) to 3.0 min (12 faces) on 16 vCPUs (AMD EPYC), summing to 4.7 min.", "r²SCAN relaxation in a fixed cell, 6 runs (cell with vacuum): from 11 s (18 atoms, 49 k-points, 5 steps) to 84 s (30 atoms, 49 k-points, 5 steps) on 16 vCPUs (Intel Xeon), summing to 5.0 min.", "r²SCAN single point, 4 runs: from 17 s (6 atoms, 1,815 k-points) to 71 s (6 atoms, 2,541 k-points) on 4 vCPUs (Intel Xeon), summing to 3.5 min.", "r²SCAN single point, 8 runs: from 27 s (12 atoms, 990 k-points) to 1.7 min (60 atoms, 55 k-points, cell with vacuum) on 16 vCPUs (Intel Xeon), summing to 8.6 min.", "Together these used 5.1 vCPU-hours.", "These runs were for 6 cuts of its faces together."]}}